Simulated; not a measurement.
{"formula": "Y5GeP4", "space_group": "I4/m", "property": "electric field gradients and quadrupole couplings", "method": {"name": "r²SCAN", "program": "dft", "known_error": "In our tests on 74 crystals, 83 quadrupole couplings of various elements lay typically 10% from the measured ones, and within 25% four times in five, though small ones can be far off."}, "caution": "Some of these results are doubtful; see the notes after them.", "structure": {"cell": {"a": 9.048, "c": 5.704}, "sites": [["Y", "2a", 0, 0, 0], ["Y", "8h", 0.1938, 0.3968, 0], ["Ge", "2b", 0, 0, 0.5], ["P", "8h", 0.1005, 0.6999, 0]], "relaxed_in": "r²SCAN", "starting_structure": "a calculated one from the Alexandria database"}, "values": {"sites": null}, "ground_state": {"method": "r²SCAN", "program": "dft", "energy_above_hull_meV_per_atom": 66, "magnetic_order": "none"}, "notes_on_the_results": {"notes": ["The gradients are for atoms at rest. Vzz is the tensor's principal value of largest size, in 10²¹ V/m², and η its asymmetry. C_Q is the size of eQVzz/h, for ⁷³Ge, which has spin 9/2 and Q = −196 mb (Stone, IAEA, INDC(NDS)-0833, 2021). A site's number counts its element's sites in the structure's order. None is given as a value, since a gradient at Ge didn't settle.", "The gradient at Ge didn't settle, since its Vzz of about +1.36 changes by 0.46 on a coarser mesh of k-points.", "Vzz at other sites: Y1 +1.44, Y2 −0.40, P −0.43.", "At another element's site that isn't called unsure, a coarser mesh of k-points may change the gradient by up to a quarter, or by 0.04 × 10²¹ V/m² where it is small."]}, "run_times": {"this_property": ["r²SCAN single point with electric field gradients, 2 runs (10 atoms): 8 s (864 k-points) and 17 s (2,048 k-points) on 16 vCPUs (AMD EPYC)."]}}